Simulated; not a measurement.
{"series": "one dangling bond's passivants (at H120, a dangling bond on Si, backed by two Si and one O) in a stack of HfSiO₄ on Si(001), by the passivant", "what_changes": "the passivant", "about": "These values are gathered from the members' own records, and the series may have further members that aren't given here. A pair of members is compared in the methods that have both. The methods disagree on it if two put it in opposite orders, each by more than any stated margin, and it's otherwise too close to tell if one is within that margin. Signs are counted likewise. A percentage is null where the mean size is within the margin. Agreement between methods doesn't show that they're right.", "quantities": [{"quantity": "the energy that passivation takes up, in eV, with atoms exchanged with their elements and the Fermi level at mid-gap in Si", "methods_and_checks": ["Plane-wave PAW DFT, with waves that fade out about a cutoff of 510 eV and end at 561, the one k-point (¼, ¼, ¼) and 0.01 eV of Gaussian smearing. The meta-GGA r²SCAN and the screened hybrid HSE06 each relaxed all the atoms, at a fixed lattice. The learned potential PET-MAD proposed the forms. Each defect is in its lowest held charge, and a group such as OH is whole unless a note says otherwise. A layer's band edges are calculated apart, in the same functional on a k-mesh, and lined up by the potential at its inner atoms. They are the bulk material's, and lack a thin layer's confinement, though a monolayer's are those of the lone sheet. A crystal's have r²SCAN's shift from spin–orbit coupling, which nothing else has, and a glass's lie in the tails of its bands. Against 10 measured activation energies of H₂'s reaction with dangling bonds and of the H's loss, with zero-point terms, HSE06 was 0.35 eV off on average (16% of their size). That missed our marks, but beat predicting no change between like cases. The others' mean misses were: HISS 0.36 eV (17%), r²SCAN 0.39 eV (18%). At the Si and Ge of a channel, its barriers counted from H₂ in the gas were on average 0.33 eV too low (21%), and its energies to free an H atom 0.48 eV too high (18%). Some of the measured barriers count from H₂ dissolved in the oxide, which could move that first error by 0.1 eV (6%) either way. Those are all in Si, SiGe, SiC or SiO₂, and no other material's, passivant's or step's energy was checked. r²SCAN's anharmonic X–H stretches were on average 2.6% from 12 measured ones, some of them on free surfaces. That failed our check, as it did no better between like cases than predicting no change. Against 10 measured levels of dangling bonds at Si and SiC under SiO₂, HSE06 was 0.58 eV off on average (28% of the gap). That failed our check, as it did no better between like cases than predicting no change. On Si its +1/0 levels were on average 0.31 eV too low (28%), and its 0/−1 levels 0.13 eV too high (12%). On SiC those of a C adatom over a second-layer C, which may not be the measured centre, were 2.01 eV too high (62%). Against 46 measured levels of main-group defects in bulk crystals, placed in the middle of such stacks' channels, HSE06 gave a value for 43, and was 0.13 eV off on average (7% of the gap). That missed our marks, but beat predicting no change between like cases. Against 24 measured levels of transition metals placed likewise, HSE06 was 0.18 eV off on average (13% of the gap). That passed our check. Against 9 measured levels in insulators, which are less surely assigned, HSE06 gave a value for 7, and was 0.54 eV off on average (8% of the insulator's calculated gap), mostly too low. That missed our marks, but beat predicting no change between like cases. Against 36 measured valence offsets at insulators, HSE06 was 0.73 eV off on average (36% of their size), mostly too low. That missed our marks, but beat predicting no change between like cases. HSE06's isotropic hyperfine couplings were a median of 22% from 9 measured ones. That missed our marks, but beat predicting no change between like cases."], "members": [{"member": "As in place of the Si", "note": "Bare: In r²SCAN charge −1 lies 1.27 eV lower, by its relaxation alone, once the defect has moved to a site nearby, which isn't counted here.", "HSE06": -0.09, "HISS": -0.1, "r²SCAN": -0.02}, {"member": "B in place of the Si", "note": "Bare: In r²SCAN charge −1 lies 1.27 eV lower, by its relaxation alone, once the defect has moved to a site nearby, which isn't counted here.", "HSE06": -0.44, "HISS": -0.39, "r²SCAN": -0.37}, {"member": "Cl", "note": "The stack was built round an H atom at this site, so a larger passivant may have less room than one that was there as the insulator grew. Bare: In r²SCAN charge −1 lies 1.27 eV lower, by its relaxation alone, once the defect has moved to a site nearby, which isn't counted here.", "HSE06": -2.31, "HISS": -2.48, "r²SCAN": -2.45}, {"member": "F", "note": "The stack was built round an H atom at this site, so a larger passivant may have less room than one that was there as the insulator grew. Bare: In r²SCAN charge −1 lies 1.27 eV lower, by its relaxation alone, once the defect has moved to a site nearby, which isn't counted here.", "HSE06": -5.18, "HISS": -5.47, "r²SCAN": -5.24}, {"member": "H", "note": "Bare: In r²SCAN charge −1 lies 1.27 eV lower, by its relaxation alone, once the defect has moved to a site nearby, which isn't counted here.", "HSE06": -1.23, "HISS": -1.32, "r²SCAN": -1.17}, {"member": "O", "note": "At mid-gap HSE06 has the charge 0 when bare, and −1 with the passivant. The stack was built round an H atom at this site, so a larger passivant may have less room than one that was there as the insulator grew. In HSE06 the passivant isn't only a cap, as it also bonds to other atoms: in charge −1, Si228. Such a charge's energies aren't those of one bond. Bare: In r²SCAN charge −1 lies 1.27 eV lower, by its relaxation alone, once the defect has moved to a site nearby, which isn't counted here. With the passivant: In HSE06 these atoms have left their sites in the clean stack, by up to 2.1 Å: in charge −1, O210 and Si228. The energies and levels of such a charge include that rearrangement.", "HSE06": -4.91, "HISS": -5.23, "r²SCAN": -5.06}, {"member": "OH", "note": "The stack was built round an H atom at this site, so a larger passivant may have less room than one that was there as the insulator grew. Bare: In r²SCAN charge −1 lies 1.27 eV lower, by its relaxation alone, once the defect has moved to a site nearby, which isn't counted here.", "HSE06": -4.46, "HISS": -4.74, "r²SCAN": -4.49}, {"member": "P in place of the Si", "note": "Bare: In r²SCAN charge −1 lies 1.27 eV lower, by its relaxation alone, once the defect has moved to a site nearby, which isn't counted here.", "HSE06": -0.44, "HISS": -0.44, "r²SCAN": -0.34}, {"member": "SH", "note": "The stack was built round an H atom at this site, so a larger passivant may have less room than one that was there as the insulator grew. Bare: In r²SCAN charge −1 lies 1.27 eV lower, by its relaxation alone, once the defect has moved to a site nearby, which isn't counted here.", "HSE06": -1.33, "HISS": -1.5, "r²SCAN": -1.33}], "agreement": {"margin": 0.05, "all methods": {"on_each_member's_sign": {"agree": 8, "disagree": 0, "too_close_to_tell": 1}, "on_each_pair's_order": {"agree": 35, "disagree": 0, "too_close_to_tell": 1}}, "HISS against HSE06": {"on_each_member's_sign": {"agree": 9, "disagree": 0}, "on_each_pair's_order": {"agree": 35, "disagree": 0, "too_close_to_tell": 1}, "mean_difference": -0.142, "mean_absolute_difference_as_percent_of_the_mean_size": 6.8, "mean_absolute_difference_in_changes_between_members_as_percent_of_their_mean_size": 6.9}, "r²SCAN against HSE06": {"on_each_member's_sign": {"agree": 8, "disagree": 0, "too_close_to_tell": 1}, "on_each_pair's_order": {"agree": 35, "disagree": 0, "too_close_to_tell": 1}, "mean_difference": -0.00889, "mean_absolute_difference_as_percent_of_the_mean_size": 3.3, "mean_absolute_difference_in_changes_between_members_as_percent_of_their_mean_size": 4.6}}}, {"quantity": "the binding energy against the free atoms or radicals, in eV, with the Fermi level at mid-gap in Si", "methods_and_checks": ["Plane-wave PAW DFT, with waves that fade out about a cutoff of 510 eV and end at 561, the one k-point (¼, ¼, ¼) and 0.01 eV of Gaussian smearing. The meta-GGA r²SCAN and the screened hybrid HSE06 each relaxed all the atoms, at a fixed lattice. The learned potential PET-MAD proposed the forms. Each defect is in its lowest held charge, and a group such as OH is whole unless a note says otherwise. A layer's band edges are calculated apart, in the same functional on a k-mesh, and lined up by the potential at its inner atoms. They are the bulk material's, and lack a thin layer's confinement, though a monolayer's are those of the lone sheet. A crystal's have r²SCAN's shift from spin–orbit coupling, which nothing else has, and a glass's lie in the tails of its bands. Against 10 measured activation energies of H₂'s reaction with dangling bonds and of the H's loss, with zero-point terms, HSE06 was 0.35 eV off on average (16% of their size). That missed our marks, but beat predicting no change between like cases. The others' mean misses were: HISS 0.36 eV (17%), r²SCAN 0.39 eV (18%). At the Si and Ge of a channel, its barriers counted from H₂ in the gas were on average 0.33 eV too low (21%), and its energies to free an H atom 0.48 eV too high (18%). Some of the measured barriers count from H₂ dissolved in the oxide, which could move that first error by 0.1 eV (6%) either way. Those are all in Si, SiGe, SiC or SiO₂, and no other material's, passivant's or step's energy was checked. r²SCAN's anharmonic X–H stretches were on average 2.6% from 12 measured ones, some of them on free surfaces. That failed our check, as it did no better between like cases than predicting no change. Against 10 measured levels of dangling bonds at Si and SiC under SiO₂, HSE06 was 0.58 eV off on average (28% of the gap). That failed our check, as it did no better between like cases than predicting no change. On Si its +1/0 levels were on average 0.31 eV too low (28%), and its 0/−1 levels 0.13 eV too high (12%). On SiC those of a C adatom over a second-layer C, which may not be the measured centre, were 2.01 eV too high (62%). Against 46 measured levels of main-group defects in bulk crystals, placed in the middle of such stacks' channels, HSE06 gave a value for 43, and was 0.13 eV off on average (7% of the gap). That missed our marks, but beat predicting no change between like cases. Against 24 measured levels of transition metals placed likewise, HSE06 was 0.18 eV off on average (13% of the gap). That passed our check. Against 9 measured levels in insulators, which are less surely assigned, HSE06 gave a value for 7, and was 0.54 eV off on average (8% of the insulator's calculated gap), mostly too low. That missed our marks, but beat predicting no change between like cases. Against 36 measured valence offsets at insulators, HSE06 was 0.73 eV off on average (36% of their size), mostly too low. That missed our marks, but beat predicting no change between like cases. HSE06's isotropic hyperfine couplings were a median of 22% from 9 measured ones. That missed our marks, but beat predicting no change between like cases."], "members": [{"member": "Cl", "note": "The stack was built round an H atom at this site, so a larger passivant may have less room than one that was there as the insulator grew. Bare: In r²SCAN charge −1 lies 1.27 eV lower, by its relaxation alone, once the defect has moved to a site nearby, which isn't counted here.", "HSE06": 3.62, "HISS": 3.69, "r²SCAN": 3.74}, {"member": "F", "note": "The stack was built round an H atom at this site, so a larger passivant may have less room than one that was there as the insulator grew. Bare: In r²SCAN charge −1 lies 1.27 eV lower, by its relaxation alone, once the defect has moved to a site nearby, which isn't counted here.", "HSE06": 5.96, "HISS": 6.11, "r²SCAN": 6.1}, {"member": "H", "note": "Bare: In r²SCAN charge −1 lies 1.27 eV lower, by its relaxation alone, once the defect has moved to a site nearby, which isn't counted here.", "HSE06": 3.49, "HISS": 3.58, "r²SCAN": 3.51}, {"member": "O", "note": "At mid-gap HSE06 has the charge 0 when bare, and −1 with the passivant. The stack was built round an H atom at this site, so a larger passivant may have less room than one that was there as the insulator grew. In HSE06 the passivant isn't only a cap, as it also bonds to other atoms: in charge −1, Si228. Such a charge's energies aren't those of one bond. Bare: In r²SCAN charge −1 lies 1.27 eV lower, by its relaxation alone, once the defect has moved to a site nearby, which isn't counted here. With the passivant: In HSE06 these atoms have left their sites in the clean stack, by up to 2.1 Å: in charge −1, O210 and Si228. The energies and levels of such a charge include that rearrangement.", "HSE06": 7.63, "HISS": 7.76, "r²SCAN": 7.88}, {"member": "OH", "note": "The stack was built round an H atom at this site, so a larger passivant may have less room than one that was there as the insulator grew. Bare: In r²SCAN charge −1 lies 1.27 eV lower, by its relaxation alone, once the defect has moved to a site nearby, which isn't counted here.", "HSE06": 4.85, "HISS": 4.97, "r²SCAN": 4.94}, {"member": "SH", "note": "The stack was built round an H atom at this site, so a larger passivant may have less room than one that was there as the insulator grew. Bare: In r²SCAN charge −1 lies 1.27 eV lower, by its relaxation alone, once the defect has moved to a site nearby, which isn't counted here.", "HSE06": 2.68, "HISS": 2.74, "r²SCAN": 2.77}], "agreement": {"margin": 0.05, "all methods": {"on_each_member's_sign": {"agree": 6, "disagree": 0}, "on_each_pair's_order": {"agree": 15, "disagree": 0}}, "HISS against HSE06": {"on_each_member's_sign": {"agree": 6, "disagree": 0}, "on_each_pair's_order": {"agree": 15, "disagree": 0}, "mean_difference": 0.103, "mean_absolute_difference_as_percent_of_the_mean_size": 2.2, "mean_absolute_difference_in_changes_between_members_as_percent_of_their_mean_size": 2.0}, "r²SCAN against HSE06": {"on_each_member's_sign": {"agree": 6, "disagree": 0}, "on_each_pair's_order": {"agree": 15, "disagree": 0}, "mean_difference": 0.118, "mean_absolute_difference_as_percent_of_the_mean_size": 2.5, "mean_absolute_difference_in_changes_between_members_as_percent_of_their_mean_size": 4.0}}}]}